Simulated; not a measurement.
{"title": "On α-AlF₃(01-12) with one added AlF₃ unit, one Al atom takes 2 Br in exchange for the surface's halide", "sort": "ligand exchange", "process": "A model of a step in thermal atomic layer etching. Materials and reagents are varied systematically, so this pair needn't be a known or workable etch.", "surface": "α-AlF₃(01-12) with one added AlF₃ unit. The reacting atom is the added Al. It starts with 5 F as neighbours, of which 1 F is terminal.", "notation": "Each energy is that of its equation's right side less the left, so it's negative where energy is released. What isn't in square brackets is a gas.", "series": [{"series": "On fluorides and fluorinated surfaces, a metal atom takes 2 Br in exchange for the surface's halide", "what_changes": "the surface", "here": "α-AlF₃(01-12) with one added AlF₃ unit"}, {"series": "On surfaces of AlF₃, a metal atom takes 2 Br in exchange for the surface's halide", "what_changes": "the face or the site", "here": "α-AlF₃(01-12) with one added AlF₃ unit"}, {"series": "On α-AlF₃(01-12) with one added AlF₃ unit, one Al atom takes 2 of an anionic ligand in exchange for the surface's halide", "what_changes": "the ligand", "here": "Br"}, {"series": "On α-AlF₃(01-12) with one added AlF₃ unit, one Al atom takes one Br after another", "what_changes": "their number", "here": 2}], "method": {"slab": "The slab was cut from the crystal, at r²SCAN+rVV10's lattice, as a stoichiometric and nonpolar one whose ending the learned potential PET-MAD chose. Both its sides were relaxed in r²SCAN+rVV10 before its lowest atoms were held. One formula unit was then put on top, in the lowest place that the potential found, as a model of a rough surface. For this record DFT relaxed all but the 56 held atoms of the slab's 196 (Al₄₉F₁₄₇), in a periodic cell of 13.87 by 13.87 Å at 88° (1.92 nm²) that is 32.5 Å high.", "dft": "Plane-wave PAW DFT in our DFT code, with a cutoff of 570 eV (around which the plane waves fade out), the Γ point alone, Gaussian smearing of 0.02 eV and a dipole correction. Each gas is one molecule in a box, at the same cutoff. Structures were converged on r²SCAN+rVV10's own forces, to 0.03 eV/Å unless a doubt says otherwise, by our optimiser, in which a learned potential only chooses the next point. Each energy is then a single point with a search for lower electronic states, magnetic ones included. The values in HSE06-D3(BJ), rev-vdW-DF2, RPBE and ωB97M-V are such single points on r²SCAN+rVV10's structures, and not those methods' own minima or saddles. RPBE has no dispersion term, so can put a state that dispersion binds, as it does a large adsorbed molecule, far too high.", "search": "Each changed surface was searched with the potential PET-MAD-S 1.6, learned from r²SCAN without spin, with D3(BJ) added, in 144 to 480 relaxations from random starts, short hot dynamics, ligands placed anew and hops of anions. Only forms in which every ligand is whole and bonded to the reacting atom, and no other metal atom has moved by over 1.6 Å, were counted. Those counts include a deeper search, from new starts and with more moves of anions, for the surface with 2 Br on its Al atom and 2 F fewer and the surface without its Al atom and 3 F. The vacancy was also searched without the limit on moves, which gained 0.1 eV at most. Molecules' shapes and spins were searched with the learned potential OrbMol-v2. DFT relaxed the lowest one or few of each, and its own lowest is given. A lower form may exist.", "crystal": "The bulk crystal is AlF₃ in the space group R-3c, relaxed in r²SCAN+rVV10, with a 5×5×5 mesh of k-points."}, "known_errors": ["This sort missed our check against the temperatures at which chlorosilanes and TiCl₄ begin to etch fluoride powders, which tests only an order. Over 17 cases, the energy of an atom's whole removal from one flat face in r²SCAN+rVV10 put 28 of 38 like pairs (74%) in the measured order, where the mark was 75% and chance gives 50%. Those cases rest on seven slabs, and no other ligand or sort of surface was tested.", "A search with twice the effort and another seed led DFT to a form of one of the changed surfaces over 0.1 eV lower in 11 of 46 repeated cases (by up to 1.33 eV). Those repeats were made without any deeper search. On halides, slabs with 1.5 to 2.1 times the atoms changed 12 cases' energies by 0.076 eV on average (2.1% of their mean size), and by at most 0.22. VASP, on the same structures and where it found the same total moments, changed 26 cases' energies by 0.035 eV on average (1.3% of their mean size), and by at most 0.18. A finer k-mesh changed 24 cases' energies by 0.007 eV on average (0.2% of their mean size), and by at most 0.08.", "With two or more ligands on the atom, one search alone can miss a far lower form. ", "Molecules and crystals passed our check of the changes between like cases, against measured or tabulated enthalpies, which include the vibrations that these energies lack. r²SCAN+rVV10's mean errors, with their shares of the enthalpies' mean size, were 0.17 eV (5%) for 19 sublimations of halides, 0.10 eV (9%) for 13 gaseous dimers and adducts, 0.31 eV (33%) for 9 gas reactions that each exchange two to four F for Cl (half of it from InF₃ alone) and 0.33 eV (35%) for 4 reactions that form gaseous acetylacetonates. In the first two groups its values mostly lie above the enthalpies. On r²SCAN+rVV10's structures the four shares were 4, 8, 50 and 52% in HSE06-D3(BJ); 11, 10, 39 and 46% in rev-vdW-DF2; 43, 42, 41 and 53% in RPBE; 4, 5, 35 and 24% in ωB97M-V.", "Energies are electronic ones, extrapolated to no smearing, with no zero-point, thermal or entropy terms and no spin–orbit coupling. They hold for this slab and coverage, and the slab's size wasn't varied for this case.", "These are differences between minima. No barrier was calculated, nor any decomposition of the ligands, and each gas is the one written molecule, though some would condense or form larger ones."], "values": [{"quantity": "energy to take up the last ligand from its acid", "definition": "[the surface with 1 Br on its Al atom and 1 F fewer] + HBr → [the surface with 2 Br on its Al atom and 2 F fewer] + HF", "eV": {"r²SCAN+rVV10": 0.48, "HSE06-D3(BJ)": 0.34, "rev-vdW-DF2": 0.42, "RPBE": 0.57, "ωB97M-V": 0.42}, "agreement": "The 4 methods with dispersion agree on the sign, and span 0.14 eV, or 29% of r²SCAN+rVV10's value. RPBE, without dispersion, has the same sign as r²SCAN+rVV10."}, {"quantity": "energy for the atom to leave with its ligands", "definition": "[the surface with 2 Br on its Al atom and 2 F fewer] → [the surface without its Al atom and 3 F] + AlFBr₂", "eV": {"r²SCAN+rVV10": 3.11, "HSE06-D3(BJ)": 2.89, "rev-vdW-DF2": 2.56, "RPBE": 1.3, "ωB97M-V": 3.01}, "agreement": "The 4 methods with dispersion agree on the sign, and span 0.55 eV, or 18% of r²SCAN+rVV10's value. RPBE, without dispersion, has the same sign as r²SCAN+rVV10."}, {"quantity": "energy for the atom to leave as its plain halide", "definition": "[the starting surface] → [the surface without its Al atom and 3 F] + AlF₃", "eV": {"r²SCAN+rVV10": 3.51, "HSE06-D3(BJ)": 3.19, "rev-vdW-DF2": 2.85, "RPBE": 1.82, "ωB97M-V": 3.32}, "agreement": "The 4 methods with dispersion agree on the sign, and span 0.66 eV, or 19% of r²SCAN+rVV10's value. RPBE, without dispersion, has the same sign as r²SCAN+rVV10."}, {"quantity": "energy of the whole removal from this site", "definition": "[the starting surface] + 2 HBr → [the surface without its Al atom and 3 F] + AlFBr₂ + 2 HF", "eV": {"r²SCAN+rVV10": 3.95, "HSE06-D3(BJ)": 3.46, "rev-vdW-DF2": 3.34, "RPBE": 2.2, "ωB97M-V": 3.75}, "agreement": "The 4 methods with dispersion agree on the sign, and span 0.61 eV, or 15% of r²SCAN+rVV10's value. RPBE, without dispersion, has the same sign as r²SCAN+rVV10."}, {"quantity": "energy of the whole removal from the bulk crystal", "definition": "[one Al atom's share of the bulk crystal] + 2 HBr → AlFBr₂ + 2 HF", "eV": {"r²SCAN+rVV10": 3.87, "HSE06-D3(BJ)": 3.41, "rev-vdW-DF2": 3.32, "RPBE": 2.2, "ωB97M-V": 3.69}, "agreement": "The 4 methods with dispersion agree on the sign, and span 0.55 eV, or 14% of r²SCAN+rVV10's value. RPBE, without dispersion, has the same sign as r²SCAN+rVV10."}, {"quantity": "dimerisation energy of the product", "definition": "2 AlFBr₂ → (AlFBr₂)₂", "eV": {"r²SCAN+rVV10": -2.03, "HSE06-D3(BJ)": -1.92, "rev-vdW-DF2": -1.73, "RPBE": -1.34, "ωB97M-V": -1.95}, "agreement": "The 4 methods with dispersion agree on the sign, and span 0.30 eV, or 15% of r²SCAN+rVV10's value. RPBE, without dispersion, has the same sign as r²SCAN+rVV10."}, {"quantity": "energy to take up the last ligand from another reagent", "definition": "[the surface with 1 Br on its Al atom and 1 F fewer] + SiBr₄ → [the surface with 2 Br on its Al atom and 2 F fewer] + SiFBr₃", "eV": {"r²SCAN+rVV10": -0.06, "HSE06-D3(BJ)": -0.07, "rev-vdW-DF2": -0.06, "RPBE": 0.11, "ωB97M-V": -0.11}, "agreement": "The 4 methods with dispersion agree on the sign, and span 0.05 eV. RPBE, without dispersion, has the opposite sign to r²SCAN+rVV10."}, {"quantity": "energy of the whole removal from this site by that reagent", "definition": "[the starting surface] + 2 SiBr₄ → [the surface without its Al atom and 3 F] + AlFBr₂ + 2 SiFBr₃", "eV": {"r²SCAN+rVV10": 2.85, "HSE06-D3(BJ)": 2.65, "rev-vdW-DF2": 2.38, "RPBE": 1.29, "ωB97M-V": 2.68}, "agreement": "The 4 methods with dispersion agree on the sign, and span 0.47 eV, or 16% of r²SCAN+rVV10's value. RPBE, without dispersion, has the same sign as r²SCAN+rVV10."}], "notes": ["In the search for the surface with 2 Br on its Al atom and 2 F fewer, the learned potential met a form 0.27 eV below its own lowest, in which a ligand was no longer bonded to the reacting atom, and which DFT didn't calculate. That form was passed over, so the state may be metastable.", "With 2 Br, the Al atom has moved 3.3 Å from its site."], "states": {"about": "All of these are r²SCAN+rVV10's, unless a key names another method. An atom's number is its place in the cell, and a bonded neighbour is any atom within about 1.3 times the sum of the covalent radii. A slab's gap and edges are those of the whole thin slab at its k-points, surface states and underside included, so they aren't the material's own. Where a molecule has no bound empty level, its LUMO is a state of its box. The dipole is the whole cell's, and is positive where its positive end is on top. Numbers differ from state to state. Positions are those of the reacting atom, its ligands and their bonded neighbours, or of the atoms around a vacancy, with the vacuum along +z.", "each": [{"state": "the starting surface", "formula": "Al₄₉F₁₄₇", "bonded_neighbours_Å": {"Al193": "F195 1.63, F181 1.83, F196 1.84, F194 1.84, F183 1.85"}, "bonds_that_tie_it_to_the_surface_Å": {"Al193": [1.83, 1.84, 1.84, 1.85]}, "bader_charges_e": {"Al193": 2.64}, "gap_eV": {"r²SCAN+rVV10": 6.67, "HSE06-D3(BJ)": 8.11}, "band_edges_from_the_vacuum_eV": {"r²SCAN+rVV10": {"highest_filled": -9.94, "lowest_empty": -3.27}, "HSE06-D3(BJ)": {"highest_filled": -11.13, "lowest_empty": -3.02}}, "dipole_e_Å": 0.18, "positions_Å": "F181 3.50 0.83 16.38; F183 1.04 3.36 16.57; Al193 2.30 2.06 16.99; F194 1.07 0.82 16.41; F195 2.34 2.02 18.61; F196 3.59 3.25 16.41"}, {"state": "the surface with 1 Br on its Al atom and 1 F fewer", "formula": "Al₄₉BrF₁₄₆", "other_starts_relaxed_by_dft_lie_higher_by_eV": [0.24, 0.42], "bonded_neighbours_Å": {"Al192": "F194 1.83, F193 1.85, F195 1.85, F182 1.86, Br196 2.22"}, "bonds_that_tie_it_to_the_surface_Å": {"Al192": [1.83, 1.85, 1.85, 1.86]}, "ligands'_bonds_to_metal_atoms_Å": ["Br: Br196–Al192 2.22"], "rise_from_its_starting_place_Å": 0.04, "bader_charges_e": {"Al192": 2.58, "Br196": -0.78}, "gap_eV": {"r²SCAN+rVV10": 4.99, "HSE06-D3(BJ)": 5.83}, "dipole_e_Å": 0.28}, {"state": "the surface with 2 Br on its Al atom and 2 F fewer", "formula": "Al₄₉Br₂F₁₄₅", "other_starts_relaxed_by_dft_lie_higher_by_eV": [0.1, 0.2, 0.21, 0.22], "bonded_neighbours_Å": {"Al192": "F194 1.80, F180 1.91, F193 1.91, Br195 2.23, Br196 2.47"}, "bonds_that_tie_it_to_the_surface_Å": {"Al192": [1.8, 1.91, 1.91]}, "ligands'_bonds_to_metal_atoms_Å": ["Br: Br195–Al192 2.23", "Br: Br196–Al17 2.48, Br196–Al192 2.47"], "rise_from_its_starting_place_Å": 0.18, "bader_charges_e": {"Al192": 2.53, "Br195": -0.78, "Br196": -0.75, "sum over the ligands": -1.52}, "gap_eV": {"r²SCAN+rVV10": 4.85, "HSE06-D3(BJ)": 5.67}, "band_edges_from_the_vacuum_eV": {"r²SCAN+rVV10": {"highest_filled": -8.0, "lowest_empty": -3.15}, "HSE06-D3(BJ)": {"highest_filled": -8.56, "lowest_empty": -2.9}}, "dipole_e_Å": 0.31, "positions_Å": "Al17 7.38 0.33 14.67; F180 4.37 1.04 16.50; Al192 5.61 2.32 17.17; F193 6.90 3.58 16.54; F194 4.49 3.46 16.35; Br195 5.25 2.66 19.34; Br196 7.35 0.56 17.14"}, {"state": "HBr", "formula": "HBr", "bonded_neighbours_Å": {"H1": "Br2 1.42"}, "bader_charges_e": {"H1": 0.13, "Br2": -0.13}}, {"state": "HF", "formula": "HF", "bonded_neighbours_Å": {"H1": "F2 0.92"}, "bader_charges_e": {"H1": 0.72, "F2": -0.72}}, {"state": "the surface without its Al atom and 3 F", "formula": "Al₄₈F₁₄₄", "bonded_neighbours_Å": {"F180": "Al35 1.66", "F192": "Al45 1.66", "Al45": "F192 1.66, F173 1.84, F169 1.84, F182 1.85, F174 1.86, F168 1.90", "Al34": "F150 1.73, F173 1.76, F149 1.76, F148 1.76, F152 1.76", "Al47": "F146 1.73, F65 1.75, F169 1.76, F145 1.76, F175 1.76", "F182": "Al16 1.76, Al45 1.85", "Al16": "F101 1.73, F102 1.75, F100 1.76, F182 1.76, F103 1.76"}, "gap_eV": {"r²SCAN+rVV10": 6.76, "HSE06-D3(BJ)": 8.2}, "dipole_e_Å": 0.0, "positions_Å": "Al16 -2.95 3.88 14.53; Al34 3.98 3.88 14.53; Al45 0.55 3.86 14.92; Al47 0.38 0.41 14.53; F180 3.59 0.81 16.50; F182 -1.21 4.09 14.41; F192 0.24 4.27 16.49"}, {"state": "AlFBr₂", "formula": "AlBr₂F", "bonded_neighbours_Å": {"Al1": "F2 1.63, Br4 2.22, Br3 2.22"}, "bader_charges_e": {"Al1": 2.44, "F2": -0.88, "Br3": -0.78, "Br4": -0.78}, "homo_lumo_gap_eV": {"r²SCAN+rVV10": 5.91, "HSE06-D3(BJ)": 6.46}, "positions_Å": "Al1 8.28 8.24 7.87; F2 8.94 8.61 6.42; Br3 7.07 6.40 8.06; Br4 8.64 9.60 9.58"}, {"state": "AlF₃", "formula": "AlF₃", "bonded_neighbours_Å": {"Al1": "F4 1.63, F3 1.63, F2 1.63"}, "bader_charges_e": {"Al1": 2.6, "F4": -0.87}}, {"state": "(AlFBr₂)₂", "formula": "Al₂Br₄F₂", "bonded_neighbours_Å": {"Al1": "F6 1.81, F2 1.81, Br3 2.22, Br4 2.22", "Al5": "F2 1.81, F6 1.81, Br7 2.22, Br8 2.22"}, "bader_charges_e": {"Al1": 2.48, "Al5": 2.48, "F6": -0.91, "Br8": -0.78}}, {"state": "SiBr₄", "formula": "SiBr₄", "bonded_neighbours_Å": {"Si1": "Br4 2.19, Br3 2.19, Br5 2.19, Br2 2.19"}, "bader_charges_e": {"Si1": 2.72, "Br5": -0.68}}, {"state": "SiFBr₃", "formula": "SiBr₃F", "bonded_neighbours_Å": {"Si1": "F2 1.58, Br3 2.18, Br4 2.18, Br5 2.18"}, "bader_charges_e": {"Si1": 2.94, "F2": -0.86, "Br5": -0.69}}]}, "run_times": ["r²SCAN+rVV10 relaxation in our DFT code, with the learned potential PET-MAD choosing the steps, 11 runs (192 to 196 atoms): 76 to 478 s each on 16 vCPUs (AMD EPYC, Intel Xeon).", "r²SCAN+rVV10 single point in our DFT code, with a search for lower electronic states, 11 runs (192 to 196 atoms): 96 to 268 s each on 16 vCPUs (AMD EPYC, Intel Xeon).", "search for low forms with the learned potential PET-MAD and D3(BJ), 7 runs (192 to 196 atoms): 2,177 to 7,269 s each on 16 vCPUs (AMD EPYC).", "search for low forms with the learned potential PET-MAD and D3(BJ) (196 atoms): 4,768 s on 32 vCPUs (AMD EPYC).", "rev-vdW-DF2 single point in our DFT code, with a search for lower electronic states, 5 runs (192 to 196 atoms): 75 to 103 s each on 16 vCPUs (AMD EPYC, Intel Xeon).", "RPBE single point in our DFT code, with a search for lower electronic states, 5 runs (192 to 196 atoms): 58 to 352 s each on 16 vCPUs (AMD EPYC, Intel Xeon).", "HSE06-D3(BJ) single point in our DFT code, with a search for lower electronic states, 2 runs (196 atoms): 17 s each on one H200.", "ωB97M-V single point in our DFT code, with a search for lower electronic states, 2 runs (196 atoms): 45 to 52 s each on one H200.", "HSE06-D3(BJ) single point in our DFT code, with a search for lower electronic states, 3 runs (192 to 196 atoms): 418 to 647 s each on 16 vCPUs (AMD EPYC).", "ωB97M-V single point in our DFT code, with a search for lower electronic states, 3 runs (192 to 196 atoms): 1,727 to 2,383 s each on 16 vCPUs (AMD EPYC, Intel Xeon).", "search for a molecule's low forms with the learned potential OrbMol-v2, 7 runs (2 to 7 atoms): 8 to 21 s each on 8 vCPUs (AMD EPYC, Intel Xeon).", "r²SCAN+rVV10 relaxation of a molecule in our DFT code, with the learned potential OrbMol-v2 choosing the steps, 7 runs (2 to 8 atoms): 12 to 32 s each on 16 vCPUs (AMD EPYC).", "r²SCAN+rVV10 single point of a molecule in our DFT code, with a search for lower electronic states, 6 runs (2 to 5 atoms): 29 to 55 s each on 8 vCPUs (AMD EPYC).", "rev-vdW-DF2 single point of a molecule in our DFT code, with a search for lower electronic states, 6 runs (2 to 5 atoms): 18 to 45 s each on 8 vCPUs (AMD EPYC).", "RPBE single point of a molecule in our DFT code, with a search for lower electronic states, 6 runs (2 to 5 atoms): 9 to 19 s each on 8 vCPUs (AMD EPYC).", "HSE06-D3(BJ) single point of a molecule in our DFT code, with a search for lower electronic states, 4 runs (2 to 4 atoms): 19 to 47 s each on 8 vCPUs (AMD EPYC).", "ωB97M-V single point of a molecule in our DFT code, with a search for lower electronic states, 4 runs (2 to 4 atoms): 59 to 135 s each on 8 vCPUs (AMD EPYC, Intel Xeon).", "r²SCAN+rVV10 single point of a molecule in our DFT code, with a search for lower electronic states (8 atoms): 63 s on 16 vCPUs (AMD EPYC).", "rev-vdW-DF2 single point of a molecule in our DFT code, with a search for lower electronic states (8 atoms): 29 s on 16 vCPUs (AMD EPYC).", "RPBE single point of a molecule in our DFT code, with a search for lower electronic states (8 atoms): 24 s on 16 vCPUs (AMD EPYC).", "HSE06-D3(BJ) single point of a molecule in our DFT code, with a search for lower electronic states, 3 runs (5 to 8 atoms): 8 to 11 s each on one H200.", "ωB97M-V single point of a molecule in our DFT code, with a search for lower electronic states, 2 runs (5 to 8 atoms): 14 to 17 s each on one H200.", "ωB97M-V single point of a molecule in our DFT code, with a search for lower electronic states (5 atoms): 17 s on one H100.", "r²SCAN+rVV10 single point of the bulk crystal in our DFT code, with a search for lower electronic states (8 atoms): 4 s on 16 vCPUs (AMD EPYC).", "rev-vdW-DF2 single point of the bulk crystal in our DFT code, with a search for lower electronic states (8 atoms): 4 s on 16 vCPUs (AMD EPYC).", "RPBE single point of the bulk crystal in our DFT code, with a search for lower electronic states (8 atoms): 3 s on 16 vCPUs (AMD EPYC).", "HSE06-D3(BJ) single point of the bulk crystal in our DFT code, with a search for lower electronic states (8 atoms): 42 s on 16 vCPUs (AMD EPYC).", "ωB97M-V single point of the bulk crystal in our DFT code, with a search for lower electronic states (8 atoms): 23 s on one H200."]}